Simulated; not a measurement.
{"formula": "C4H4AgF4N2NbO", "space_group": "Cmce", "property": "dielectric response", "method": {"name": "r²SCAN perturbation theory for the field, and r²SCAN+rVV10 finite displacements for the vibrations, at 0 K", "program": "dft", "known_error": "In our tests against measurements, in r²SCAN, electronic permittivities under 5, in transition metals' compounds, were typically 10% off (4 crystals), and static ones under 20 were 4% off (85, mostly measured at room temperature), but no tested crystal was molecular or hydrogen-bonded."}, "notes": ["Harmonic stretches of bonds to H lie several per cent above the real ones.", "Any group that turns in the real crystal, and would add to the static permittivity, is held here in one orientation.", "The indices and the reflectance, at normal incidence, hold well below the gap and above the vibrations, and the polarisability is by Clausius and Mossotti's relation. A single permittivity is a mean over directions, and the single index and the reflectance follow from the mean electronic permittivity. The principal indices are listed lowest first, and the birefringence is their spread.", "Tensors have x along a and y in the plane of a and b, and a Born tensor is that of the atom at its site's listed position, with a row for each direction of the field. An element's sites are numbered in the structure's order.", "The listed frequencies are harmonic, at Γ and transverse, with each degenerate set given once. Stability away from Γ wasn't calculated.", "The remaining notes are on the crystal's structure and ground state.", "r²SCAN+rVV10 puts Cu's and Ag's filled d levels too high, so such a compound's gap is typically 0.6 to 1.1 eV too narrow, and can close."], "caution": "Some of these results are doubtful; see the notes after them.", "values": {"static_permittivity": 7.16, "electronic_permittivity": 2.92, "ionic_permittivity": 4.24, "refractive_index": 1.71, "principal_refractive_indices": [1.656, 1.69, 1.775], "birefringence": 0.119, "reflectance_below_the_gap": 0.068, "electronic_polarisability_Å3_per_formula_unit": 18.7, "static_permittivity_tensor": [[6.67, 0, 0], [0, 8.75, 0], [0, 0, 6.05]], "electronic_permittivity_tensor": [[3.15, 0, 0], [0, 2.74, 0], [0, 0, 2.86]], "born_charges_e": [{"site": "Ag", "mean": 1.1, "tensor": [[0.81, 0, 0], [0, 1.11, 0.1], [0, -0.01, 1.38]]}, {"site": "Nb", "mean": 5.79, "tensor": [[4.59, 0, 0], [0, 7.39, -0.7], [0, 0.05, 5.4]]}, {"site": "C1", "mean": 0.09, "tensor": [[0.15, -0.04, -0.1], [0.1, 0.1, -0.04], [0.57, -0.05, 0.01]]}, {"site": "C2", "mean": 0.06, "tensor": [[-0.02, -0.04, 0.11], [0.1, 0.11, 0.03], [-0.54, 0, 0.1]]}, {"site": "O", "mean": -2.38, "tensor": [[-0.75, 0, 0], [0, -5.22, -0.06], [0, -0.2, -1.18]]}, {"site": "N", "mean": -0.26, "tensor": [[-0.25, -0.01, 0.03], [0, -0.37, -0.08], [0.06, -0.05, -0.16]]}, {"site": "H1", "mean": 0.16, "tensor": [[0.15, 0.04, 0.07], [0.02, 0.19, 0.01], [0.04, 0.03, 0.14]]}, {"site": "H2", "mean": 0.18, "tensor": [[0.15, 0.03, -0.09], [-0.01, 0.18, -0.04], [-0.04, -0.04, 0.2]]}, {"site": "F1", "mean": -1.29, "tensor": [[-0.7, 0, 0], [0, -1.09, -0.42], [0, -0.52, -2.08]]}, {"site": "F2", "mean": -1.35, "tensor": [[-0.63, 0, 0], [0, -0.98, -0.05], [0, -0.16, -2.43]]}, {"site": "F3", "mean": -1.17, "tensor": [[-1.84, 0.2, -0.02], [0.28, -0.82, 0.06], [-0.04, 0.01, -0.84]]}], "infrared_active_frequencies_cm-1": [28, 46, 55, 59, 65, 69, 76, 84, 91, 93, 101, 110, 123, 132, 134, 151, 159, 167, 182, 192, 197, 198, 200, 220, 222, 256, 270, 279, 294, 337, 351, 359, 365, 376, 435, 436, 441, 520, 535, 549, 560, 585, 592, 609, 692, 809, 811, 814, 935, 1007, 1009, 1014, 1073, 1074, 1077, 1109, 1113, 1115, 1145, 1145, 1147, 1245, 1252, 1253, 1443, 1444, 1450, 1511, 1511, 1513, 3187, 3187, 3188, 3234, 3234, 3235], "permittivity_that_each_adds": [0.77, 0.0, 0.22, 0.13, 0.01, 0.13, 0.01, 0.01, 0.0, 0.67, 0.0, 0.42, 0.0, 0.06, 0.0, 0.06, 0.0, 0.0, 0.05, 0.0, 0.05, 0.0, 0.13, 0.54, 0.0, 0.0, 0.03, 0.0, 0.06, 0.03, 0.04, 0.0, 0.0, 0.01, 0.0, 0.02, 0.0, 0.0, 0.0, 0.01, 0.22, 0.14, 0.0, 0.09, 0.27, 0.0, 0.01, 0.0, 0.0, 0.0, 0.0, 0.0, 0.0, 0.0, 0.0, 0.0, 0.0, 0.0, 0.0, 0.0, 0.0, 0.0, 0.0, 0.0, 0.0, 0.0, 0.0, 0.0, 0.0, 0.0, 0.0, 0.0, 0.0, 0.0, 0.0, 0.0], "other_optical_frequencies_cm-1": [18, 25, 29, 29, 38, 38, 49, 51, 52, 58, 58, 60, 63, 63, 71, 82, 83, 85, 88, 92, 105, 106, 108, 111, 117, 128, 137, 137, 152, 159, 161, 162, 167, 170, 172, 187, 191, 192, 194, 195, 197, 202, 213, 219, 256, 258, 259, 274, 280, 294, 335, 337, 339, 359, 362, 441, 520, 537, 547, 584, 591, 591, 592, 608, 625, 665, 665, 671, 671, 692, 710, 710, 711, 714, 767, 767, 771, 772, 824, 927, 930, 930, 937, 938, 997, 997, 999, 1005, 1006, 1050, 1050, 1050, 1051, 1076, 1109, 1146, 1245, 1248, 1252, 1252, 1257, 1372, 1372, 1372, 1373, 1446, 1514, 1551, 1552, 1552, 1553, 1629, 1630, 1630, 1631, 3187, 3187, 3188, 3188, 3189, 3234, 3236, 3236, 3236, 3236], "highest_polar_longitudinal_frequency_cm-1": 3235}, "structure": {"cell": {"a": 14.135, "b": 7.685, "c": 14.794}, "sites": [["Ag", "8f", 0, 0.2295, 0.0267], ["Nb", "8f", 0, 0.038, 0.7434], ["C", "16g", 0.1899, 0.2252, 0.4315], ["C", "16g", 0.2132, 0.2149, 0.0816], ["O", "8f", 0, 0.2326, 0.2191], ["N", "16g", 0.153, 0.2399, 0.013], ["H", "16g", 0.1414, 0.2043, 0.3761], ["H", "16g", 0.184, 0.1856, 0.1476], ["F", "8f", 0, 0.0449, 0.3801], ["F", "8f", 0, 0.0654, 0.8734], ["F", "16g", 0.135, 0.0086, 0.7444]], "relaxed_in": "r²SCAN+rVV10", "starting_structure": "a measured one from the Crystallography Open Database"}, "ground_state": {"method": "r²SCAN+rVV10", "program": "dft", "energy_above_hull_meV_per_atom": 202, "magnetic_order": "none"}, "notes_on_the_results": {"notes": ["Of the 4.24 that the ions add to the mean permittivity, 0.77 comes from the vibration at 28 cm⁻¹ (kinetic energy 56% F, 15% Ag, 10% C and 10% Nb), 0.67 from that at 93 cm⁻¹ (55% Ag, 22% F and 15% Nb) and 0.54 from that at 220 cm⁻¹ (58% F and 29% Nb). The polar vibrations' mean frequency, weighted by what each adds and taken over inverse squares, is 58 cm⁻¹.", "The lowest optical vibration's kinetic energy is 44% F, 22% Ag, 15% O and 10% C, and the highest one's 91% H.", "The lowest frequency is too near zero to tell whether the crystal would distort, since for such a vibration a real one under 20 cm⁻¹ can't be told from an imaginary one.", "The structure's symmetry forbids piezoelectricity."]}, "run_times": {"this_property": ["r²SCAN+rVV10 finite-difference Γ-point phonons with their ground state (68 atoms, 24 k-points): 34 min on 16 vCPUs (Intel Xeon).", "r²SCAN DFPT permittivity and Born charges with their ground state (68 atoms, 24 k-points, further k-points of its own for the field's response): 8.1 min on 16 vCPUs (Intel Xeon).", "Together these used 11 vCPU-hours."]}}